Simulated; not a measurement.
{"formula": "K3Na2LiPoO6", "space_group": "Cc", "property": "electric field gradients and quadrupole couplings", "method": {"name": "r²SCAN", "program": "dft", "known_error": "In our tests on 74 crystals, 83 quadrupole couplings of various elements lay typically 10% from the measured ones, and within 25% four times in five, though small ones can be far off."}, "notes": ["The gradients are for atoms at rest. Vzz is the tensor's principal value of largest size. A coupling is the size of eQVzz/h, for the isotope's tabulated quadrupole moment Q (Stone, IAEA, INDC(NDS)-0833, 2021). A site's number counts its element's sites in the structure's order.", "Spin–orbit coupling is left out, which can move the gradients at and beside Po. In our tests it moved some heavy elements' by next to nothing, and Bi's in Bi₂Se₃ by over half.", "We haven't compared a gradient at Po with measurement, so the known error doesn't cover it.", "The remaining notes are on the crystal's structure and ground state.", "Nearly all the compounds of Po from which the hull is built are copies of like elements' compounds, so a missing competing phase is likelier than usual."], "caution": "Some of these results are doubtful; see the notes after them.", "structure": {"cell": {"a": 9.375, "b": 12.085, "c": 6.917, "beta": 93.33}, "sites": [["K", "4a", 0, 0.0182, 0], ["K", "4a", 0.1456, 0.4578, 0.5365], ["K", "4a", 0.3279, 0.0493, 0.3426], ["Na", "4a", 0.0442, 0.2712, 0.8835], ["Na", "4a", 0.2416, 0.287, 0.1876], ["Li", "4a", 0.1342, 0.2172, 0.5335], ["Po", "4a", 0.386, 0.2423, 0.7836], ["O", "4a", 0.0045, 0.3843, 0.1779], ["O", "4a", 0.0684, 0.1593, 0.2855], ["O", "4a", 0.2024, 0.1431, 0.7686], ["O", "4a", 0.2687, 0.3712, 0.8849], ["O", "4a", 0.3276, 0.2886, 0.5007], ["O", "4a", 0.4469, 0.1989, 0.0669]], "relaxed_in": "r²SCAN", "starting_structure": "a guess, made by putting other elements into another crystal's structure, with its cell estimated from like compounds, by learned potentials and a fit to DFT's volumes"}, "values": {"sites": {"K1": {"Vzz_1e21_V_per_m2": -5.59, "asymmetry": 0.38, "isotope": "39K", "quadrupole_coupling_size_MHz": 8.15, "highest_NQR_line_MHz": 4.17}, "K2": {"Vzz_1e21_V_per_m2": -2.68, "asymmetry": 0.53, "isotope": "39K", "quadrupole_coupling_size_MHz": 3.91, "highest_NQR_line_MHz": 2.04}, "K3": {"Vzz_1e21_V_per_m2": -2.96, "asymmetry": 0.33, "isotope": "39K", "quadrupole_coupling_size_MHz": 4.32, "highest_NQR_line_MHz": 2.2}, "Na1": {"Vzz_1e21_V_per_m2": 1.76, "asymmetry": 0.93, "Vzz_axis": "at 60° to its shortest bond (to O)", "isotope": "23Na", "quadrupole_coupling_size_MHz": 4.43, "highest_NQR_line_MHz": 2.52}, "Na2": {"Vzz_1e21_V_per_m2": 1.89, "asymmetry": 0.68, "Vzz_axis": "at 62° to its shortest bond (to O)", "isotope": "23Na", "quadrupole_coupling_size_MHz": 4.75, "highest_NQR_line_MHz": 2.55}, "Li": {"Vzz_1e21_V_per_m2": 0.19, "asymmetry": 0.75, "isotope": "7Li", "quadrupole_coupling_size_MHz": 0.183, "highest_NQR_line_MHz": 0.1}, "Po": {"Vzz_1e21_V_per_m2": -10.7, "asymmetry": 0.58}, "O1": {"Vzz_1e21_V_per_m2": 12.2, "asymmetry": 0.03, "isotope": "17O", "quadrupole_coupling_size_MHz": 7.54, "highest_NQR_line_MHz": 2.26}, "O2": {"Vzz_1e21_V_per_m2": 11.5, "asymmetry": 0.09, "isotope": "17O", "quadrupole_coupling_size_MHz": 7.14, "highest_NQR_line_MHz": 2.14}, "O3": {"Vzz_1e21_V_per_m2": 12.1, "asymmetry": 0.13, "isotope": "17O", "quadrupole_coupling_size_MHz": 7.51, "highest_NQR_line_MHz": 2.24}, "O4": {"Vzz_1e21_V_per_m2": 12.3, "asymmetry": 0.04, "isotope": "17O", "quadrupole_coupling_size_MHz": 7.62, "highest_NQR_line_MHz": 2.28}, "O5": {"Vzz_1e21_V_per_m2": 11.1, "asymmetry": 0.12, "isotope": "17O", "quadrupole_coupling_size_MHz": 6.87, "highest_NQR_line_MHz": 2.06}, "O6": {"Vzz_1e21_V_per_m2": 11.6, "asymmetry": 0.15, "isotope": "17O", "quadrupole_coupling_size_MHz": 7.19, "highest_NQR_line_MHz": 2.15}}}, "ground_state": {"method": "r²SCAN", "program": "dft", "energy_above_hull_meV_per_atom": 0, "magnetic_order": "none"}, "notes_on_the_results": {"notes": ["Where the asymmetry is near 1, Vzz's sign and axis say little.", "The remaining notes are on the crystal's structure and ground state.", "Spin–orbit coupling narrows the gap in r²SCAN little, if at all. In our tests on such compounds of Pb, Bi or Po, that gap was typically 20 to 30% narrower than HSE06's, which may itself be too wide."]}, "run_times": {"this_property": ["r²SCAN single point with electric field gradients (26 atoms, 96 k-points): 29 s on 16 vCPUs (Intel Xeon)."]}}